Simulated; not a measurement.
{"material": "amorphous Al₀.₇Y₀.₃O₁.₅ on GaN", "family": "amorphous insulators on GaN and silicon carbide", "design": {"channel": "GaN", "host": "Al", "guest": "Y", "share": 0.3, "nitrogen": 0}, "what": "one periodic stack of amorphous Al₀.₇Y₀.₃O₁.₅ and GaN(0001), with two interfaces", "formula": "Al35Ga120Y15H18N120O84", "method": "Quenched from the melt with the learned potential PET-MAD, and partly relaxed in r²SCAN with the channel's inner planes held. The barriers use this stack's line-up, HSE06 edges for the channel, and dielectric-dependent PBE0 edges for the vibrating glass. The channel is two mirrored halves, whose backs are capped with hydrogen and face each other across a gap.", "check_against_measurements": {"summary": "Barriers for holes were compared with 18 photoemission values from three groups, mostly of simple oxides on GaN. A change of insulator within one group's values was 0.63 eV off, against 1.03 eV for predicting no change, but among the metal oxides alone it was hardly better than predicting no change. Barriers for electrons failed the same check (1.6 eV off, no better than no change), and oxynitrides, the interface's own dipole and the other properties are unchecked.", "properties": {"barrier for holes": {"bar": "missed, with an error in a change of 0.63 eV, where 0.5 was allowed and predicting no change gives 1.03", "least_change_taken_as_resolved": "0.65 eV"}}, "failed": {"barrier for electrons": "an error in a change of 1.63 eV, against a bar of 0.50 and 1.60 for predicting no change"}}, "known_limit": "Against 12 measured cases on GaN and SiC, ten of this method's conduction edges were within about 0.8 eV, as often high as low. MgO's was about 3 eV too low, and that of an oxide of Al and Ti 1.5 eV too high. So a change in the barrier for electrons between insulators was no better than predicting none.", "caveats": ["By our own rule, a cell is partly crystallised if its cations' strongest Bragg peak is over half a perfect crystal's. Glassy ones have 0.15 to 0.4 of it, and some lie between.", "The hybrid's gaps of these glasses can miss those of real films by about 2 eV either way. Silica's is 9.9 eV against a measured 8.9 (Afanas'ev and Stesmans, 2000), and MgO's barriers on GaN are 2.3 eV for holes and 0.1 for electrons, against a measured 1.2 and 2.8 (Supardan and colleagues, 2019)."], "against_photoemission": "This very pair wasn't compared. In the check's Al₂O₃ on GaN, the insulator's conduction edge over the channel's valence edge is 0.13 eV above the median of 3 series of measurements (whose values span 0.8 eV), and the barrier for holes is within 0.1 eV of the median of 2 series of measurements (whose values span 0.8 eV). This design may miss by another amount.", "quench_ps": 13.8, "partly_crystallised": false, "strongest_bragg_peak_of_the_cations": 0.419, "barriers_ev": {"electrons": 1.809, "holes": 1.615}, "r2scan_gap_at_one_k_point_ev": 2.292, "largest_force_left_ev_angstrom": 0.173, "structure_from_learned_potential": {"lattice_angstrom": [[9.567, 5.524, 0.0], [-9.567, 5.524, 0.0], [0.0, 0.0, 46.37]], "sites_fractional": [["Ga", 0.0016, 0.5023, 0.6092], ["Ga", 0.1669, 0.8318, 0.6061], ["Ga", 0.0043, 0.0037, 0.604], ["Ga", 0.1694, 0.3305, 0.6054], ["Ga", 0.3364, 0.6652, 0.6054], ["Ga", 0.3402, 0.1647, 0.6025], ["Ga", 0.5041, 0.5016, 0.6065], ["Ga", 0.6689, 0.8308, 0.6043], ["Ga", 0.5023, 0.9975, 0.6009], ["Ga", 0.6717, 0.3343, 0.6037], ["Ga", 0.8387, 0.6665, 0.603], ["Ga", 0.8384, 0.1669, 0.6067], ["N", 0.1682, 0.6646, 0.5924], ["N", 0.3326, 0.996, 0.5899], ["N", 0.1721, 0.1668, 0.5908], ["N", 0.335, 0.4983, 0.5922], ["N", 0.503, 0.83, 0.5905], ["N", 0.5049, 0.3366, 0.5908], ["N", 0.6681, 0.6634, 0.5908], ["N", 0.8346, 0.0004, 0.5911], ["N", 0.6725, 0.1657, 0.5908], ["N", 0.838, 0.4996, 0.5911], ["N", 0.0062, 0.8378, 0.5906], ["N", 0.0048, 0.3364, 0.5929], ["Ga", 0.1662, 0.6658, 0.55], ["Ga", 0.332, 0.9988, 0.5483], ["Ga", 0.1671, 0.1667, 0.5487], ["Ga", 0.3336, 0.4997, 0.5496], ["Ga", 0.5003, 0.832, 0.5485], ["Ga", 0.5012, 0.3348, 0.5489], ["Ga", 0.6664, 0.6657, 0.549], ["Ga", 0.8331, 0.0004, 0.5491], ["Ga", 0.6684, 0.167, 0.5488], ["Ga", 0.8347, 0.4999, 0.5491], ["Ga", 0.0016, 0.8344, 0.5489], ["Ga", 0.0006, 0.3346, 0.5502], ["N", 0.0, 0.5, 0.5353], ["N", 0.1667, 0.8333, 0.5353], ["N", 0.0, 0.0, 0.5353], ["N", 0.1667, 0.3333, 0.5353], ["N", 0.3333, 0.6667, 0.5353], ["N", 0.3333, 0.1667, 0.5353], ["N", 0.5, 0.5, 0.5353], ["N", 0.6667, 0.8333, 0.5353], ["N", 0.5, 0.0, 0.5353], ["N", 0.6667, 0.3333, 0.5353], ["N", 0.8333, 0.6667, 0.5353], ["N", 0.8333, 0.1667, 0.5353], ["Ga", 0.0, 0.5, 0.4931], ["Ga", 0.1667, 0.8333, 0.4931], ["Ga", 0.0, 0.0, 0.4931], ["Ga", 0.1667, 0.3333, 0.4931], ["Ga", 0.3333, 0.6667, 0.4931], ["Ga", 0.3333, 0.1667, 0.4931], ["Ga", 0.5, 0.5, 0.4931], ["Ga", 0.6667, 0.8333, 0.4931], ["Ga", 0.5, 0.0, 0.4931], ["Ga", 0.6667, 0.3333, 0.4931], ["Ga", 0.8333, 0.6667, 0.4931], ["Ga", 0.8333, 0.1667, 0.4931], ["N", 0.1667, 0.6667, 0.4793], ["N", 0.3333, 1.0, 0.4793], ["N", 0.1667, 0.1667, 0.4793], ["N", 0.3333, 0.5, 0.4793], ["N", 0.5, 0.8333, 0.4793], ["N", 0.5, 0.3333, 0.4793], ["N", 0.6667, 0.6667, 0.4793], ["N", 0.8333, 1.0, 0.4793], ["N", 0.6667, 0.1667, 0.4793], ["N", 0.8333, 0.5, 0.4793], ["N", 0.0, 0.8333, 0.4793], ["N", 1.0, 0.3333, 0.4793], ["Ga", 0.1667, 0.6667, 0.437], ["Ga", 0.3333, 1.0, 0.437], ["Ga", 0.1667, 0.1667, 0.437], ["Ga", 0.3333, 0.5, 0.437], ["Ga", 0.5, 0.8333, 0.437], ["Ga", 0.5, 0.3333, 0.437], ["Ga", 0.6667, 0.6667, 0.437], ["Ga", 0.8333, 1.0, 0.437], ["Ga", 0.6667, 0.1667, 0.437], ["Ga", 0.8333, 0.5, 0.437], ["Ga", 0.0, 0.8333, 0.437], ["Ga", 1.0, 0.3333, 0.437], ["N", 0.0, 0.5, 0.4232], ["N", 0.1667, 0.8333, 0.4232], ["N", 0.0, 0.0, 0.4232], ["N", 0.1667, 0.3333, 0.4232], ["N", 0.3333, 0.6667, 0.4232], ["N", 0.3333, 0.1667, 0.4232], ["N", 0.5, 0.5, 0.4232], ["N", 0.6667, 0.8333, 0.4232], ["N", 0.5, 0.0, 0.4232], ["N", 0.6667, 0.3333, 0.4232], ["N", 0.8333, 0.6667, 0.4232], ["N", 0.8333, 0.1667, 0.4232], ["Ga", 0.0, 0.5, 0.381], ["Ga", 0.1667, 0.8333, 0.381], ["Ga", 0.0, 0.0, 0.381], ["Ga", 0.1667, 0.3333, 0.381], ["Ga", 0.3333, 0.6667, 0.381], ["Ga", 0.3333, 0.1667, 0.381], ["Ga", 0.5, 0.5, 0.381], ["Ga", 0.6667, 0.8333, 0.381], ["Ga", 0.5, 0.0, 0.381], ["Ga", 0.6667, 0.3333, 0.381], ["Ga", 0.8333, 0.6667, 0.381], ["Ga", 0.8333, 0.1667, 0.381], ["N", 0.1667, 0.6667, 0.3672], ["N", 0.3333, 1.0, 0.3672], ["N", 0.1667, 0.1667, 0.3672], ["N", 0.3333, 0.5, 0.3672], ["N", 0.5, 0.8333, 0.3672], ["N", 0.5, 0.3333, 0.3672], ["N", 0.6667, 0.6667, 0.3672], ["N", 0.8333, 1.0, 0.3672], ["N", 0.6667, 0.1667, 0.3672], ["N", 0.8333, 0.5, 0.3672], ["N", 0.0, 0.8333, 0.3672], ["N", 1.0, 0.3333, 0.3672], ["H", 0.3333, 1.0, 0.3452], ["H", 0.1667, 0.1667, 0.3452], ["H", 0.3333, 0.5, 0.3452], ["H", 0.5, 0.8333, 0.3452], ["H", 0.6667, 0.6667, 0.3452], ["H", 0.6667, 0.1667, 0.3452], ["H", 0.8333, 0.5, 0.3452], ["H", 0.0, 0.8333, 0.3452], ["H", 1.0, 0.3333, 0.3452], ["Ga", 0.0031, 0.5035, 0.0003], ["Ga", 0.1748, 0.8367, 0.9986], ["Ga", 0.0059, 0.0049, 0.9997], ["Ga", 0.167, 0.3319, 0.9978], ["Ga", 0.3428, 0.6709, 0.0012], ["Ga", 0.3361, 0.1717, 0.0015], ["Ga", 0.499, 0.5, 0.0022], ["Ga", 0.6698, 0.8347, 0.9995], ["Ga", 0.5048, 0.0123, 0.9989], ["Ga", 0.669, 0.3437, 0.0026], ["Ga", 0.8378, 0.6693, 0.0012], ["Ga", 0.8325, 0.1711, 0.9981], ["N", 0.1729, 0.67, 0.0132], ["N", 0.3366, 0.0049, 0.014], ["N", 0.169, 0.1692, 0.014], ["N", 0.3305, 0.498, 0.0142], ["N", 0.5082, 0.8454, 0.0131], ["N", 0.5002, 0.3355, 0.0154], ["N", 0.6689, 0.6683, 0.0143], ["N", 0.8359, 0.0039, 0.0123], ["N", 0.6697, 0.1749, 0.014], ["N", 0.8377, 0.5053, 0.0151], ["N", 0.0068, 0.8369, 0.0133], ["N", 0.0021, 0.3346, 0.0127], ["Ga", 0.1674, 0.6674, 0.0556], ["Ga", 0.3339, 0.0003, 0.0559], ["Ga", 0.1668, 0.1674, 0.056], ["Ga", 0.3319, 0.4988, 0.0561], ["Ga", 0.5017, 0.8358, 0.0557], ["Ga", 0.4998, 0.3333, 0.057], ["Ga", 0.6672, 0.6671, 0.0563], ["Ga", 0.8336, 0.0008, 0.0552], ["Ga", 0.6672, 0.167, 0.0559], ["Ga", 0.8343, 0.5008, 0.0567], ["Ga", 0.0017, 0.8342, 0.0557], ["Ga", 0.0004, 0.3331, 0.0552], ["N", 0.0, 0.5, 0.0698], ["N", 0.1667, 0.8333, 0.0698], ["N", 0.0, 0.0, 0.0698], ["N", 0.1667, 0.3333, 0.0698], ["N", 0.3333, 0.6667, 0.0698], ["N", 0.3333, 0.1667, 0.0698], ["N", 0.5, 0.5, 0.0698], ["N", 0.6667, 0.8333, 0.0698], ["N", 0.5, 0.0, 0.0698], ["N", 0.6667, 0.3333, 0.0698], ["N", 0.8333, 0.6667, 0.0698], ["N", 0.8333, 0.1667, 0.0698], ["Ga", 0.0, 0.5, 0.112], ["Ga", 0.1667, 0.8333, 0.112], ["Ga", 0.0, 0.0, 0.112], ["Ga", 0.1667, 0.3333, 0.112], ["Ga", 0.3333, 0.6667, 0.112], ["Ga", 0.3333, 0.1667, 0.112], ["Ga", 0.5, 0.5, 0.112], ["Ga", 0.6667, 0.8333, 0.112], ["Ga", 0.5, 0.0, 0.112], ["Ga", 0.6667, 0.3333, 0.112], ["Ga", 0.8333, 0.6667, 0.112], ["Ga", 0.8333, 0.1667, 0.112], ["N", 0.1667, 0.6667, 0.1258], ["N", 0.3333, 1.0, 0.1258], ["N", 0.1667, 0.1667, 0.1258], ["N", 0.3333, 0.5, 0.1258], ["N", 0.5, 0.8333, 0.1258], ["N", 0.5, 0.3333, 0.1258], ["N", 0.6667, 0.6667, 0.1258], ["N", 0.8333, 1.0, 0.1258], ["N", 0.6667, 0.1667, 0.1258], ["N", 0.8333, 0.5, 0.1258], ["N", 0.0, 0.8333, 0.1258], ["N", 1.0, 0.3333, 0.1258], ["Ga", 0.1667, 0.6667, 0.168], ["Ga", 0.3333, 1.0, 0.168], ["Ga", 0.1667, 0.1667, 0.168], ["Ga", 0.3333, 0.5, 0.168], ["Ga", 0.5, 0.8333, 0.168], ["Ga", 0.5, 0.3333, 0.168], ["Ga", 0.6667, 0.6667, 0.168], ["Ga", 0.8333, 1.0, 0.168], ["Ga", 0.6667, 0.1667, 0.168], ["Ga", 0.8333, 0.5, 0.168], ["Ga", 0.0, 0.8333, 0.168], ["Ga", 1.0, 0.3333, 0.168], ["N", 0.0, 0.5, 0.1818], ["N", 0.1667, 0.8333, 0.1818], ["N", 0.0, 0.0, 0.1818], ["N", 0.1667, 0.3333, 0.1818], ["N", 0.3333, 0.6667, 0.1818], ["N", 0.3333, 0.1667, 0.1818], ["N", 0.5, 0.5, 0.1818], ["N", 0.6667, 0.8333, 0.1818], ["N", 0.5, 0.0, 0.1818], ["N", 0.6667, 0.3333, 0.1818], ["N", 0.8333, 0.6667, 0.1818], ["N", 0.8333, 0.1667, 0.1818], ["Ga", 0.0, 0.5, 0.224], ["Ga", 0.1667, 0.8333, 0.224], ["Ga", 0.0, 0.0, 0.224], ["Ga", 0.1667, 0.3333, 0.224], ["Ga", 0.3333, 0.6667, 0.224], ["Ga", 0.3333, 0.1667, 0.224], ["Ga", 0.5, 0.5, 0.224], ["Ga", 0.6667, 0.8333, 0.224], ["Ga", 0.5, 0.0, 0.224], ["Ga", 0.6667, 0.3333, 0.224], ["Ga", 0.8333, 0.6667, 0.224], ["Ga", 0.8333, 0.1667, 0.224], ["N", 0.1667, 0.6667, 0.2378], ["N", 0.3333, 1.0, 0.2378], ["N", 0.1667, 0.1667, 0.2378], ["N", 0.3333, 0.5, 0.2378], ["N", 0.5, 0.8333, 0.2378], ["N", 0.5, 0.3333, 0.2378], ["N", 0.6667, 0.6667, 0.2378], ["N", 0.8333, 1.0, 0.2378], ["N", 0.6667, 0.1667, 0.2378], ["N", 0.8333, 0.5, 0.2378], ["N", 0.0, 0.8333, 0.2378], ["N", 1.0, 0.3333, 0.2378], ["H", 0.3333, 1.0, 0.2598], ["H", 0.1667, 0.1667, 0.2598], ["H", 0.3333, 0.5, 0.2598], ["H", 0.5, 0.8333, 0.2598], ["H", 0.6667, 0.6667, 0.2598], ["H", 0.6667, 0.1667, 0.2598], ["H", 0.8333, 0.5, 0.2598], ["H", 0.0, 0.8333, 0.2598], ["H", 1.0, 0.3333, 0.2598], ["O", 0.1774, 0.2879, 0.6454], ["Al", 0.8508, 0.5208, 0.9427], ["Al", 0.8467, 0.8378, 0.6544], ["O", 0.1037, 0.9871, 0.7683], ["O", 0.1426, 0.2923, 0.9584], ["O", 0.6742, 0.91, 0.6992], ["O", 0.4749, 0.9929, 0.6405], ["O", 0.848, 0.584, 0.9065], ["O", 0.3639, 0.6961, 0.6451], ["O", 0.3719, 0.9489, 0.9096], ["O", 0.4162, 0.633, 0.771], ["O", 0.5422, 0.2426, 0.9164], ["O", 0.8386, 0.8685, 0.7462], ["O", 0.1978, 0.1245, 0.8286], ["O", 0.4894, 0.4891, 0.9626], ["O", 0.162, 0.6705, 0.7056], ["Y", 0.219, 0.7843, 0.8199], ["O", 0.6297, 0.2741, 0.8376], ["O", 0.2458, 0.4387, 0.8776], ["Al", 0.775, 0.189, 0.7649], ["Y", 0.0011, 0.3384, 0.9292], ["O", 0.8086, 0.1917, 0.7277], ["O", 0.1261, 0.5617, 0.797], ["Al", 0.457, 0.1434, 0.8281], ["O", 0.4399, 0.6617, 0.9114], ["Al", 0.3348, 0.0256, 0.943], ["Al", 0.5147, 0.1543, 0.6558], ["O", 0.4286, 0.1713, 0.7372], ["O", 0.8743, 0.4968, 0.8361], ["O", 0.974, 0.6567, 0.759], ["O", 0.2561, 0.8148, 0.7663], ["Al", 0.3382, 0.834, 0.6566], ["O", 0.1822, 0.9036, 0.7207], ["Al", 0.3048, 0.8354, 0.7248], ["O", 0.804, 0.4878, 0.6978], ["O", 0.8086, 0.3543, 0.9232], ["Al", 0.1144, 0.8393, 0.7565], ["Al", 0.5797, 0.9994, 0.7067], ["O", 0.0512, 0.1572, 0.9074], ["O", 0.8698, 0.7031, 0.6413], ["Al", 0.161, 0.5136, 0.7087], ["O", 0.3381, 0.5637, 0.7092], ["O", 0.2322, 0.8592, 0.9602], ["O", 0.6128, 0.146, 0.7791], ["Al", 0.0096, 0.5144, 0.7679], ["O", 0.0042, 0.992, 0.9596], ["Y", 0.7574, 0.6322, 0.7565], ["O", 0.0482, 0.3456, 0.6913], ["Al", 0.8477, 0.6438, 0.8289], ["O", 0.6811, 0.8084, 0.6437], ["Y", 0.1303, 0.5361, 0.8669], ["O", 0.8519, 0.0266, 0.8631], ["Al", 0.7854, 0.3252, 0.8176], ["O", 0.6652, 0.3756, 0.9618], ["O", 0.8065, 0.1787, 0.8286], ["O", 0.4744, 0.4886, 0.6469], ["O", 0.8032, 0.1844, 0.9593], ["Al", 0.0107, 0.1738, 0.6637], ["O", 0.0155, 0.7912, 0.8205], ["Al", 0.3443, 0.3177, 0.6572], ["O", 0.787, 0.0463, 0.7792], ["O", 0.6862, 0.7982, 0.9595], ["Al", 0.7928, 0.0108, 0.8195], ["O", 0.9786, 0.5082, 0.6484], ["Al", 0.1768, 0.1728, 0.9357], ["Al", 0.5258, 0.6507, 0.9442], ["O", 0.1879, 0.782, 0.8681], ["O", 0.8466, 0.8427, 0.9101], ["O", 0.65, 0.405, 0.7557], ["Al", 0.7574, 0.6682, 0.8959], ["Y", 0.2409, 0.2438, 0.7886], ["O", 0.7205, 0.6214, 0.8025], ["Al", 0.9378, 0.0063, 0.7705], ["O", 0.3568, 0.2824, 0.6924], ["O", 0.3014, 0.4251, 0.8133], ["O", 0.2112, 0.0374, 0.9173], ["O", 0.6636, 0.3025, 0.6427], ["Al", 0.5274, 0.237, 0.7684], ["O", 0.349, 0.6836, 0.8274], ["Al", 0.9511, 0.9971, 0.8893], ["Y", 0.9873, 0.6784, 0.6788], ["Y", 0.2697, 0.2617, 0.8662], ["O", 0.3963, 0.6811, 0.9635], ["O", 0.8631, 0.3585, 0.7823], ["O", 0.6352, 0.8529, 0.8189], ["Y", 0.8302, 0.3279, 0.6757], ["O", 0.758, 0.6693, 0.8582], ["Y", 0.2259, 0.1293, 0.7247], ["Al", 0.4181, 0.5044, 0.8958], ["O", 0.8712, 0.1834, 0.6464], ["Al", 0.8139, 0.162, 0.8666], ["O", 0.4892, 0.929, 0.7391], ["O", 0.0471, 0.1764, 0.7544], ["Al", 0.4962, 0.1012, 0.8918], ["O", 0.0669, 0.4356, 0.7414], ["O", 0.5979, 0.5671, 0.9152], ["O", 0.5111, 0.071, 0.9596], ["Al", 0.2151, 0.9415, 0.8847], ["O", 0.1249, 0.5526, 0.9116], ["O", 0.4125, 0.9752, 0.8171], ["Y", 0.7516, 0.3894, 0.8803], ["O", 0.3328, 0.354, 0.7486], ["O", 0.9875, 0.5098, 0.9612], ["O", 0.3466, 0.3314, 0.9154], ["Al", 0.9914, 0.2475, 0.7256], ["Al", 0.8583, 0.8347, 0.9482], ["O", 0.4778, 0.4593, 0.8634], ["O", 0.8658, 0.8093, 0.6904], ["Al", 0.0498, 0.9597, 0.8306], ["Al", 0.4887, 0.3535, 0.9397], ["O", 0.0648, 0.9571, 0.8694], ["Y", 0.5732, 0.3708, 0.7119], ["O", 0.9353, 0.989, 0.8094], ["O", 0.6609, 0.132, 0.8838], ["O", 0.4095, 0.8702, 0.6908], ["Y", 0.5123, 0.9007, 0.7849], ["O", 0.18, 0.8209, 0.6462], ["O", 0.9807, 0.0973, 0.7005], ["O", 0.375, 0.1827, 0.6426], ["O", 0.4292, 0.2291, 0.7986], ["O", 0.9324, 0.3339, 0.8769], ["Al", 0.4147, 0.5315, 0.7402], ["Al", 0.6714, 0.2233, 0.9452], ["Y", 0.2941, 0.7309, 0.9293], ["Y", 0.5516, 0.6261, 0.8294], ["O", 0.855, 0.6773, 0.9603], ["O", 0.5929, 0.1562, 0.6896], ["O", 0.3401, 0.1849, 0.96], ["O", 0.3772, 0.1031, 0.8654], ["Al", 0.2858, 0.5626, 0.7988], ["Al", 0.8335, 0.9235, 0.7108], ["O", 0.5804, 0.5827, 0.7231], ["Y", 0.5156, 0.6883, 0.678], ["O", 0.9817, 0.0087, 0.6443]]}, "structure_after_r2scan": {"lattice_angstrom": [[9.567, 5.524, 0.0], [-9.567, 5.524, 0.0], [0.0, 0.0, 46.37]], "sites_fractional": [["Ga", 0.999, 0.5007, 0.6092], ["Ga", 0.1648, 0.8302, 0.6064], ["Ga", 0.0012, 0.0007, 0.6045], ["Ga", 0.1663, 0.3287, 0.6056], ["Ga", 0.3341, 0.6637, 0.6063], ["Ga", 0.3372, 0.1628, 0.6025], ["Ga", 0.5015, 0.4998, 0.6068], ["Ga", 0.6655, 0.8285, 0.605], ["Ga", 0.5001, 0.9958, 0.6012], ["Ga", 0.6689, 0.3325, 0.6038], ["Ga", 0.8362, 0.6649, 0.6033], ["Ga", 0.8356, 0.1648, 0.6066], ["N", 0.1665, 0.6633, 0.5926], ["N", 0.3308, 0.9947, 0.5899], ["N", 0.169, 0.1647, 0.591], ["N", 0.3326, 0.497, 0.5926], ["N", 0.5005, 0.8282, 0.5908], ["N", 0.5023, 0.335, 0.5909], ["N", 0.6657, 0.6618, 0.5911], ["N", 0.8321, 0.9979, 0.5913], ["N", 0.6701, 0.1639, 0.5909], ["N", 0.8355, 0.4981, 0.5912], ["N", 0.0041, 0.836, 0.5908], ["N", 0.0023, 0.3346, 0.593], ["Ga", 0.1661, 0.6657, 0.5502], ["Ga", 0.3318, 0.9986, 0.5484], ["Ga", 0.1666, 0.1664, 0.5489], ["Ga", 0.3333, 0.4997, 0.5498], ["Ga", 0.5001, 0.8318, 0.5488], ["Ga", 0.5009, 0.3348, 0.549], ["Ga", 0.6661, 0.6655, 0.5492], ["Ga", 0.8328, 0.0, 0.5493], ["Ga", 0.6682, 0.1667, 0.5489], ["Ga", 0.8344, 0.4999, 0.5492], ["Ga", 0.0014, 0.8343, 0.549], ["Ga", 0.0004, 0.3344, 0.5502], ["N", 0.0, 0.5, 0.5353], ["N", 0.1667, 0.8333, 0.5353], ["N", 0.0, 0.0, 0.5353], ["N", 0.1667, 0.3333, 0.5353], ["N", 0.3333, 0.6667, 0.5353], ["N", 0.3333, 0.1667, 0.5353], ["N", 0.5, 0.5, 0.5353], ["N", 0.6667, 0.8333, 0.5353], ["N", 0.5, 0.0, 0.5353], ["N", 0.6667, 0.3333, 0.5353], ["N", 0.8333, 0.6667, 0.5353], ["N", 0.8333, 0.1667, 0.5353], ["Ga", 0.0, 0.5, 0.4931], ["Ga", 0.1667, 0.8333, 0.4931], ["Ga", 0.0, 0.0, 0.4931], ["Ga", 0.1667, 0.3333, 0.4931], ["Ga", 0.3333, 0.6667, 0.4931], ["Ga", 0.3333, 0.1667, 0.4931], ["Ga", 0.5, 0.5, 0.4931], ["Ga", 0.6667, 0.8333, 0.4931], ["Ga", 0.5, 0.0, 0.4931], ["Ga", 0.6667, 0.3333, 0.4931], ["Ga", 0.8333, 0.6667, 0.4931], ["Ga", 0.8333, 0.1667, 0.4931], ["N", 0.1667, 0.6667, 0.4793], ["N", 0.3333, 1.0, 0.4793], ["N", 0.1667, 0.1667, 0.4793], ["N", 0.3333, 0.5, 0.4793], ["N", 0.5, 0.8333, 0.4793], ["N", 0.5, 0.3333, 0.4793], ["N", 0.6667, 0.6667, 0.4793], ["N", 0.8333, 1.0, 0.4793], ["N", 0.6667, 0.1667, 0.4793], ["N", 0.8333, 0.5, 0.4793], ["N", 0.0, 0.8333, 0.4793], ["N", 1.0, 0.3333, 0.4793], ["Ga", 0.1667, 0.6667, 0.437], ["Ga", 0.3333, 1.0, 0.437], ["Ga", 0.1667, 0.1667, 0.437], ["Ga", 0.3333, 0.5, 0.437], ["Ga", 0.5, 0.8333, 0.437], ["Ga", 0.5, 0.3333, 0.437], ["Ga", 0.6667, 0.6667, 0.437], ["Ga", 0.8333, 1.0, 0.437], ["Ga", 0.6667, 0.1667, 0.437], ["Ga", 0.8333, 0.5, 0.437], ["Ga", 0.0, 0.8333, 0.437], ["Ga", 1.0, 0.3333, 0.437], ["N", 0.0, 0.5, 0.4232], ["N", 0.1667, 0.8333, 0.4232], ["N", 0.0, 0.0, 0.4232], ["N", 0.1667, 0.3333, 0.4232], ["N", 0.3333, 0.6667, 0.4232], ["N", 0.3333, 0.1667, 0.4232], ["N", 0.5, 0.5, 0.4232], ["N", 0.6667, 0.8333, 0.4232], ["N", 0.5, 0.0, 0.4232], ["N", 0.6667, 0.3333, 0.4232], ["N", 0.8333, 0.6667, 0.4232], ["N", 0.8333, 0.1667, 0.4232], ["Ga", 0.0, 0.5, 0.381], ["Ga", 0.1667, 0.8333, 0.381], ["Ga", 0.0, 0.0, 0.381], ["Ga", 0.1667, 0.3333, 0.381], ["Ga", 0.3333, 0.6667, 0.381], ["Ga", 0.3333, 0.1667, 0.381], ["Ga", 0.5, 0.5, 0.381], ["Ga", 0.6667, 0.8333, 0.381], ["Ga", 0.5, 0.0, 0.381], ["Ga", 0.6667, 0.3333, 0.381], ["Ga", 0.8333, 0.6667, 0.381], ["Ga", 0.8333, 0.1667, 0.381], ["N", 0.1667, 0.6667, 0.3672], ["N", 0.3333, 1.0, 0.3672], ["N", 0.1667, 0.1667, 0.3672], ["N", 0.3333, 0.5, 0.3672], ["N", 0.5, 0.8333, 0.3672], ["N", 0.5, 0.3333, 0.3672], ["N", 0.6667, 0.6667, 0.3672], ["N", 0.8333, 1.0, 0.3672], ["N", 0.6667, 0.1667, 0.3672], ["N", 0.8333, 0.5, 0.3672], ["N", 0.0, 0.8333, 0.3672], ["N", 1.0, 0.3333, 0.3672], ["H", 0.3333, 1.0, 0.3452], ["H", 0.1667, 0.1667, 0.3452], ["H", 0.3333, 0.5, 0.3452], ["H", 0.5, 0.8333, 0.3452], ["H", 0.6667, 0.6667, 0.3452], ["H", 0.6667, 0.1667, 0.3452], ["H", 0.8333, 0.5, 0.3452], ["H", 0.0, 0.8333, 0.3452], ["H", 1.0, 0.3333, 0.3452], ["Ga", 0.9987, 0.502, 0.0001], ["Ga", 0.171, 0.8356, 0.9989], ["Ga", 0.9999, 0.0017, 0.9995], ["Ga", 0.163, 0.3294, 0.9972], ["Ga", 0.3359, 0.669, 0.0018], ["Ga", 0.332, 0.1704, 0.0006], ["Ga", 0.4957, 0.4981, 0.0015], ["Ga", 0.6659, 0.8336, 0.9999], ["Ga", 0.5009, 0.0111, 0.9987], ["Ga", 0.665, 0.3421, 0.0019], ["Ga", 0.8345, 0.6674, 0.0008], ["Ga", 0.8286, 0.1701, 0.9979], ["N", 0.1679, 0.6686, 0.0136], ["N", 0.3336, 0.0045, 0.0139], ["N", 0.1647, 0.1669, 0.0136], ["N", 0.3279, 0.4967, 0.014], ["N", 0.5039, 0.8432, 0.0131], ["N", 0.4965, 0.3342, 0.0149], ["N", 0.6656, 0.6666, 0.0141], ["N", 0.8314, 0.0029, 0.0126], ["N", 0.6662, 0.1739, 0.014], ["N", 0.8336, 0.5035, 0.0149], ["N", 0.0028, 0.8347, 0.0133], ["N", 0.9992, 0.3336, 0.0125], ["Ga", 0.1665, 0.6671, 0.0557], ["Ga", 0.3336, 0.0006, 0.0557], ["Ga", 0.1663, 0.1671, 0.0556], ["Ga", 0.3314, 0.4984, 0.0559], ["Ga", 0.5013, 0.8358, 0.0556], ["Ga", 0.4993, 0.3331, 0.0566], ["Ga", 0.6668, 0.6667, 0.0561], ["Ga", 0.8331, 0.0009, 0.0552], ["Ga", 0.6668, 0.1672, 0.0557], ["Ga", 0.8337, 0.5006, 0.0565], ["Ga", 0.0011, 0.8338, 0.0555], ["Ga", 0.0002, 0.333, 0.0549], ["N", 0.0, 0.5, 0.0698], ["N", 0.1667, 0.8333, 0.0698], ["N", 0.0, 0.0, 0.0698], ["N", 0.1667, 0.3333, 0.0698], ["N", 0.3333, 0.6667, 0.0698], ["N", 0.3333, 0.1667, 0.0698], ["N", 0.5, 0.5, 0.0698], ["N", 0.6667, 0.8333, 0.0698], ["N", 0.5, 0.0, 0.0698], ["N", 0.6667, 0.3333, 0.0698], ["N", 0.8333, 0.6667, 0.0698], ["N", 0.8333, 0.1667, 0.0698], ["Ga", 0.0, 0.5, 0.112], ["Ga", 0.1667, 0.8333, 0.112], ["Ga", 0.0, 0.0, 0.112], ["Ga", 0.1667, 0.3333, 0.112], ["Ga", 0.3333, 0.6667, 0.112], ["Ga", 0.3333, 0.1667, 0.112], ["Ga", 0.5, 0.5, 0.112], ["Ga", 0.6667, 0.8333, 0.112], ["Ga", 0.5, 0.0, 0.112], ["Ga", 0.6667, 0.3333, 0.112], ["Ga", 0.8333, 0.6667, 0.112], ["Ga", 0.8333, 0.1667, 0.112], ["N", 0.1667, 0.6667, 0.1258], ["N", 0.3333, 1.0, 0.1258], ["N", 0.1667, 0.1667, 0.1258], ["N", 0.3333, 0.5, 0.1258], ["N", 0.5, 0.8333, 0.1258], ["N", 0.5, 0.3333, 0.1258], ["N", 0.6667, 0.6667, 0.1258], ["N", 0.8333, 1.0, 0.1258], ["N", 0.6667, 0.1667, 0.1258], ["N", 0.8333, 0.5, 0.1258], ["N", 0.0, 0.8333, 0.1258], ["N", 1.0, 0.3333, 0.1258], ["Ga", 0.1667, 0.6667, 0.168], ["Ga", 0.3333, 1.0, 0.168], ["Ga", 0.1667, 0.1667, 0.168], ["Ga", 0.3333, 0.5, 0.168], ["Ga", 0.5, 0.8333, 0.168], ["Ga", 0.5, 0.3333, 0.168], ["Ga", 0.6667, 0.6667, 0.168], ["Ga", 0.8333, 1.0, 0.168], ["Ga", 0.6667, 0.1667, 0.168], ["Ga", 0.8333, 0.5, 0.168], ["Ga", 0.0, 0.8333, 0.168], ["Ga", 1.0, 0.3333, 0.168], ["N", 0.0, 0.5, 0.1818], ["N", 0.1667, 0.8333, 0.1818], ["N", 0.0, 0.0, 0.1818], ["N", 0.1667, 0.3333, 0.1818], ["N", 0.3333, 0.6667, 0.1818], ["N", 0.3333, 0.1667, 0.1818], ["N", 0.5, 0.5, 0.1818], ["N", 0.6667, 0.8333, 0.1818], ["N", 0.5, 0.0, 0.1818], ["N", 0.6667, 0.3333, 0.1818], ["N", 0.8333, 0.6667, 0.1818], ["N", 0.8333, 0.1667, 0.1818], ["Ga", 0.0, 0.5, 0.224], ["Ga", 0.1667, 0.8333, 0.224], ["Ga", 0.0, 0.0, 0.224], ["Ga", 0.1667, 0.3333, 0.224], ["Ga", 0.3333, 0.6667, 0.224], ["Ga", 0.3333, 0.1667, 0.224], ["Ga", 0.5, 0.5, 0.224], ["Ga", 0.6667, 0.8333, 0.224], ["Ga", 0.5, 0.0, 0.224], ["Ga", 0.6667, 0.3333, 0.224], ["Ga", 0.8333, 0.6667, 0.224], ["Ga", 0.8333, 0.1667, 0.224], ["N", 0.1667, 0.6667, 0.2378], ["N", 0.3333, 1.0, 0.2378], ["N", 0.1667, 0.1667, 0.2378], ["N", 0.3333, 0.5, 0.2378], ["N", 0.5, 0.8333, 0.2378], ["N", 0.5, 0.3333, 0.2378], ["N", 0.6667, 0.6667, 0.2378], ["N", 0.8333, 1.0, 0.2378], ["N", 0.6667, 0.1667, 0.2378], ["N", 0.8333, 0.5, 0.2378], ["N", 0.0, 0.8333, 0.2378], ["N", 1.0, 0.3333, 0.2378], ["H", 0.3333, 1.0, 0.2598], ["H", 0.1667, 0.1667, 0.2598], ["H", 0.3333, 0.5, 0.2598], ["H", 0.5, 0.8333, 0.2598], ["H", 0.6667, 0.6667, 0.2598], ["H", 0.6667, 0.1667, 0.2598], ["H", 0.8333, 0.5, 0.2598], ["H", 0.0, 0.8333, 0.2598], ["H", 1.0, 0.3333, 0.2598], ["O", 0.171, 0.2834, 0.6459], ["Al", 0.8451, 0.5172, 0.942], ["Al", 0.8386, 0.8327, 0.655], ["O", 0.088, 0.9786, 0.7679], ["O", 0.1373, 0.2891, 0.9579], ["O", 0.6605, 0.9013, 0.6998], ["O", 0.4708, 0.9892, 0.6408], ["O", 0.8411, 0.5797, 0.9057], ["O", 0.3593, 0.6928, 0.6463], ["O", 0.3634, 0.9475, 0.91], ["O", 0.393, 0.5807, 0.7781], ["O", 0.5359, 0.2404, 0.9159], ["O", 0.8222, 0.8618, 0.7466], ["O", 0.2084, 0.0954, 0.8266], ["O", 0.4828, 0.4897, 0.9617], ["O", 0.155, 0.6653, 0.7055], ["Y", 0.2027, 0.7724, 0.8211], ["O", 0.5951, 0.2561, 0.8385], ["O", 0.2204, 0.4263, 0.8825], ["Al", 0.7651, 0.1845, 0.7656], ["Y", 0.9959, 0.335, 0.9282], ["O", 0.7925, 0.1812, 0.7281], ["O", 0.111, 0.558, 0.7975], ["Al", 0.4121, 0.1338, 0.8283], ["O", 0.4327, 0.6525, 0.912], ["Al", 0.3261, 0.023, 0.9432], ["Al", 0.5096, 0.1504, 0.6559], ["O", 0.4224, 0.1625, 0.7367], ["O", 0.8415, 0.4799, 0.8352], ["O", 0.9613, 0.65, 0.7593], ["O", 0.246, 0.8096, 0.7659], ["Al", 0.3338, 0.8315, 0.6574], ["O", 0.1694, 0.8953, 0.7208], ["Al", 0.2959, 0.8314, 0.7255], ["O", 0.7979, 0.4842, 0.6974], ["O", 0.8025, 0.351, 0.9229], ["Al", 0.1019, 0.8316, 0.7566], ["Al", 0.5732, 0.998, 0.7078], ["O", 0.0379, 0.1494, 0.9072], ["O", 0.8644, 0.7003, 0.6417], ["Al", 0.1505, 0.5078, 0.7103], ["O", 0.3278, 0.5584, 0.7128], ["O", 0.2253, 0.8566, 0.9605], ["O", 0.6046, 0.1491, 0.781], ["Al", 0.9932, 0.506, 0.7688], ["O", 0.9846, 0.981, 0.9601], ["Y", 0.7456, 0.6267, 0.7561], ["O", 0.0403, 0.3408, 0.692], ["Al", 0.8285, 0.6324, 0.8284], ["O", 0.6729, 0.8026, 0.6444], ["Y", 0.1174, 0.5274, 0.8671], ["O", 0.837, 0.0198, 0.8629], ["Al", 0.7476, 0.3052, 0.817], ["O", 0.6611, 0.3743, 0.9614], ["O", 0.7823, 0.1685, 0.8291], ["O", 0.4686, 0.4838, 0.6472], ["O", 0.798, 0.1843, 0.9593], ["Al", 0.0033, 0.1687, 0.6639], ["O", 0.9977, 0.7785, 0.8205], ["Al", 0.3382, 0.3127, 0.6573], ["O", 0.7732, 0.04, 0.7801], ["O", 0.671, 0.7922, 0.9596], ["Al", 0.783, 0.0086, 0.8204], ["O", 0.9737, 0.5051, 0.6483], ["Al", 0.1756, 0.1749, 0.9339], ["Al", 0.5061, 0.6493, 0.9461], ["O", 0.1756, 0.7815, 0.8685], ["O", 0.8277, 0.8315, 0.9097], ["O", 0.6416, 0.3997, 0.7552], ["Al", 0.7439, 0.6569, 0.8952], ["Y", 0.2121, 0.2201, 0.7884], ["O", 0.7082, 0.6211, 0.8016], ["Al", 0.9207, 0.9991, 0.7708], ["O", 0.3518, 0.2786, 0.6924], ["O", 0.2048, 0.3628, 0.8189], ["O", 0.1952, 0.0277, 0.9183], ["O", 0.6579, 0.2987, 0.6427], ["Al", 0.5152, 0.2352, 0.7683], ["O", 0.3223, 0.654, 0.8313], ["Al", 0.9348, 0.9889, 0.8895], ["Y", 0.9818, 0.6745, 0.6792], ["Y", 0.2416, 0.2638, 0.8625], ["O", 0.3767, 0.6766, 0.9636], ["O", 0.8485, 0.3512, 0.7832], ["O", 0.6205, 0.8536, 0.8194], ["Y", 0.8252, 0.3255, 0.6753], ["O", 0.7409, 0.663, 0.8575], ["Y", 0.2197, 0.122, 0.724], ["Al", 0.4017, 0.4933, 0.8956], ["O", 0.8659, 0.1801, 0.6464], ["Al", 0.7986, 0.1548, 0.8668], ["O", 0.4825, 0.9248, 0.7401], ["O", 0.0266, 0.167, 0.7546], ["Al", 0.4842, 0.0977, 0.8911], ["O", 0.0495, 0.4275, 0.742], ["O", 0.5828, 0.5333, 0.9119], ["O", 0.5049, 0.0696, 0.9597], ["Al", 0.2034, 0.9419, 0.8851], ["O", 0.1094, 0.5526, 0.9114], ["O", 0.3878, 0.9697, 0.8168], ["Y", 0.7371, 0.38, 0.8803], ["O", 0.309, 0.33, 0.7486], ["O", 0.981, 0.5081, 0.9613], ["O", 0.3341, 0.321, 0.9142], ["Al", 0.9768, 0.2396, 0.7258], ["Al", 0.8426, 0.8266, 0.9478], ["O", 0.4446, 0.4586, 0.86], ["O", 0.8518, 0.8016, 0.6911], ["Al", 0.0411, 0.949, 0.8304], ["Al", 0.4897, 0.3612, 0.9365], ["O", 0.0515, 0.9566, 0.869], ["Y", 0.5684, 0.3631, 0.7114], ["O", 0.9351, 0.9974, 0.8102], ["O", 0.6494, 0.1246, 0.8851], ["O", 0.4004, 0.8736, 0.6919], ["Y", 0.501, 0.9113, 0.7864], ["O", 0.1765, 0.8189, 0.6465], ["O", 0.9666, 0.0905, 0.7003], ["O", 0.3702, 0.179, 0.6427], ["O", 0.4179, 0.2364, 0.7972], ["O", 0.9196, 0.3266, 0.8763], ["Al", 0.3973, 0.5097, 0.7428], ["Al", 0.6641, 0.2202, 0.9447], ["Y", 0.2808, 0.7294, 0.9284], ["Y", 0.5454, 0.634, 0.8284], ["O", 0.8428, 0.6709, 0.9598], ["O", 0.5883, 0.1549, 0.6897], ["O", 0.3331, 0.1821, 0.9596], ["O", 0.3572, 0.096, 0.8672], ["Al", 0.2511, 0.5279, 0.8034], ["Al", 0.821, 0.9179, 0.7112], ["O", 0.5629, 0.5679, 0.7243], ["Y", 0.5069, 0.6785, 0.6798], ["O", 0.9752, 0.0035, 0.6449]]}, "definitions": "The barrier for holes is the channel's valence edge less the insulator's, and that for electrons is the insulator's conduction edge less the channel's. By our own rule, the glass's valence edge passes over one filled level for every 20 anions, which in oxides usually puts it 0.2 to 0.7 eV under the highest, and with nitrogen can put it further. Its conduction edge passes over up to as many empty levels that are spread over fewer than ten atoms.", "run_times": ["r²SCAN and HSE06 on the channel's crystal (4 atoms): 11 s on 16 vCPUs (Intel Xeon).", "melt, quench and vibrations of the glass with PET-MAD, 6 runs (115 atoms): 1,015 to 2,264 s each on 4 vCPUs (AMD EPYC, Intel Xeon).", "r²SCAN relaxation of the glass in the DFT code, 6 runs (115 atoms): 102 to 998 s each on 16 vCPUs (AMD EPYC, Intel Xeon).", "levels of the glass in the DFT code, once with HSE06 and twice with dielectric-dependent PBE0, 6 runs (115 atoms): 194 to 282 s each on 16 vCPUs (AMD EPYC, Intel Xeon).", "melt and quench of the insulator on the channel with PET-MAD, 10 runs (302 atoms): 1,193 to 2,043 s each on 16 vCPUs (AMD EPYC).", "r²SCAN relaxation of the stack in the DFT code, 10 runs (392 atoms): 319 to 809 s each on 16 vCPUs (AMD EPYC, Intel Xeon)."]}